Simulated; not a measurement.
{"series": "on bare monoclinic HfO₂(-111): Hf(NMe₂)₄ loses one NMe₂ after another, the first as it arrives from the gas", "what_changes": "the number of ligands already lost", "about": "These values are gathered from the members' own records, and the series may have further members that aren't given here. A pair of members is compared in the methods that have both. The methods disagree on it if two put it in opposite orders, each by more than any stated margin, and it's otherwise too close to tell if one is within that margin. Signs are counted likewise. A percentage is null where the mean size is within the margin. Agreement between methods doesn't show that they're right.", "quantities": [{"quantity": "the reaction energy, in eV", "methods_and_checks": [{"for": ["0"], "about": "Plane-wave PAW DFT on slabs in the DFT code, with no zero-point terms. A learned potential proposed the structures, r²SCAN+rVV10 converged them, and any other method is a single point on those. This sort of step missed our check against measurements. Against 2 measured activation energies of water's and methanol's sticking on Si(001), with zero-point terms added, r²SCAN+rVV10 was off by 0.45 eV on average (123% of their mean size), and too low in each. On the same structures the error was 0.27 eV (74%) in HSE06-D3(BJ), 0.33 eV (92%) in rev-vdW-DF2, 0.15 eV (40%) in RPBE. An apparent activation energy of sticking is only a rough measure of the saddle's energy from the gas. No precursor was checked. RPBE has no dispersion term, so can put a state that dispersion binds, as it does a large adsorbed molecule, far too high. The methods' agreement is therefore also counted without it."}, {"for": ["1"], "about": "Plane-wave PAW DFT on slabs in the DFT code, with no zero-point terms. A learned potential proposed the structures, r²SCAN+rVV10 converged them, and any other method is a single point on those. This sort of step hasn't been checked against measurements. Where 17 of our saddles' energies from the gas were set against experiments, mostly for small molecules on silicon and metals, r²SCAN+rVV10 was off by 0.38 eV on average (70% of their mean size), and too low in 16. On the same structures the error was 0.30 eV (55%) in rev-vdW-DF2, 0.28 eV (51%) in RPBE. RPBE has no dispersion term, so can put a state that dispersion binds, as it does a large adsorbed molecule, far too high. The methods' agreement is therefore also counted without it."}], "members": [{"member": "0", "note": "Its own record lists a doubt.", "r²SCAN+rVV10": -4.19, "HSE06-D3(BJ)": -4.4, "rev-vdW-DF2": -3.45, "RPBE": -0.43, "ωB97M-V": -4.45}, {"member": "1", "r²SCAN+rVV10": 1.29, "HSE06-D3(BJ)": 1.35, "rev-vdW-DF2": 1.28, "RPBE": 1.41, "ωB97M-V": 1.36}], "agreement": {"margin": 0.03, "all methods but RPBE": {"on_each_member's_sign": {"agree": 2, "disagree": 0}, "on_each_pair's_order": {"agree": 1, "disagree": 0}}, "all methods": {"on_each_member's_sign": {"agree": 2, "disagree": 0}, "on_each_pair's_order": {"agree": 1, "disagree": 0}}, "HSE06-D3(BJ) against r²SCAN+rVV10": {"on_each_member's_sign": {"agree": 2, "disagree": 0}, "on_each_pair's_order": {"agree": 1, "disagree": 0}, "mean_difference": -0.075, "mean_absolute_difference_as_percent_of_the_mean_size": 4.9, "mean_absolute_difference_in_changes_between_members_as_percent_of_their_mean_size": 4.9}, "rev-vdW-DF2 against r²SCAN+rVV10": {"on_each_member's_sign": {"agree": 2, "disagree": 0}, "on_each_pair's_order": {"agree": 1, "disagree": 0}, "mean_difference": 0.365, "mean_absolute_difference_as_percent_of_the_mean_size": 13.7, "mean_absolute_difference_in_changes_between_members_as_percent_of_their_mean_size": 13.7}, "ωB97M-V against r²SCAN+rVV10": {"on_each_member's_sign": {"agree": 2, "disagree": 0}, "on_each_pair's_order": {"agree": 1, "disagree": 0}, "mean_difference": -0.095, "mean_absolute_difference_as_percent_of_the_mean_size": 6.0, "mean_absolute_difference_in_changes_between_members_as_percent_of_their_mean_size": 6.0}, "RPBE against r²SCAN+rVV10": {"on_each_member's_sign": {"agree": 2, "disagree": 0}, "on_each_pair's_order": {"agree": 1, "disagree": 0}, "mean_difference": 1.94, "mean_absolute_difference_as_percent_of_the_mean_size": 70.8, "mean_absolute_difference_in_changes_between_members_as_percent_of_their_mean_size": 66.4}}}]}